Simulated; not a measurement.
{"formula": "NaLiNbCl6", "space_group": "P-31c", "property": "magnetic ground state among collinear orders", "method": {"name": "r²SCAN+rVV10", "program": "dft", "known_error": "On insulators without a U in our tests, it told rightly whether a magnet has a net moment or is an antiferromagnet in 124 of 135, missed measured ordered moments by 0.4 μB on average, and gave an order to 9 of 22 that really have none. Its competing phases and elements may have used any of our builds. Put on one zero, their energies agreed within 0.13 meV per atom in nine of ten, but about one magnetic run in fifty ended in another state."}, "notes": ["The moments are spins alone, and a site's is that within a sphere whose radius is about 0.4 of its atom's shortest bond. That holds only a third to three quarters of a 4d or 5d ion's spin.", "Without a U, the gap in r²SCAN+rVV10 of a compound with moments on an open d shell can be several times too narrow."], "caution": "Some of these results are doubtful; see the notes after them.", "structure": {"cell": {"a": 6.348, "c": 11.951}, "sites": [["Na", "2b", 0, 0, 0], ["Li", "2c", "1/3", "2/3", 0.25], ["Nb", "2d", "2/3", "1/3", 0.25], ["Cl", "12i", 0.0131, 0.3637, 0.6331]], "relaxed_in": "r²SCAN+rVV10", "starting_structure": "a calculated one from the Alexandria database"}, "values": {"magnetic_order": "ferromagnetic", "kind_of_order_is_decided_in_this_method": false, "net_moment_μB_per_formula_unit": 1.0, "magnetisation_T": 0.056, "site_moments_μB": {"Nb": 0.64}, "list_of_orders_from_another_structure_or_filling": [{"order": "spins opposed in half of the Nb–Nb pairs at 6.33 Å, 1/4 at 7.00 Å and half at 7.03 Å", "energy_meV_per_magnetic_atom": -0.1}, {"order": "spins opposed in half of the Nb–Nb pairs at 6.33 Å, 3/4 at 7.00 Å and none at 7.03 Å", "energy_meV_per_magnetic_atom": -0.1}, {"order": "parallel spins", "energy_meV_per_magnetic_atom": 0}, {"order": "spins opposed in none of the Nb–Nb pairs at 6.33 Å, all at 7.00 Å and all at 7.03 Å", "energy_meV_per_magnetic_atom": 1.1}, {"order": "spins opposed in all of the Nb–Nb pairs at 6.33 Å, half at 7.00 Å and none at 7.03 Å", "energy_meV_per_magnetic_atom": 2.7}]}, "ground_state": {"method": "r²SCAN+rVV10", "program": "dft", "energy_above_hull_meV_per_atom": 20}, "notes_on_the_results": {"notes": ["By their coarse meshes of k-points, the list's energies can be several meV off.", "The runs in the list of orders had another structure, spin state or filling of the orbitals than the ground state, so their energies don't measure the coupling of its spins.", "The magnetic order is undecided, since the lowest states are too close to rank with confidence. One of them has opposed spins and no net moment, and the values are for another.", "No state is clearly lower than this one, of those found from 15 collinear starts. The list's distances and energies, per Nb, are from rougher runs with fewer k-points, on one structure close to the final one. With the two compared states relaxed and with the full k-points, the best other state lies 0.1 meV per Nb lower. That is so slight that parallel spins are shown by convention. In the rougher runs, an opposed order at −0.1 meV per Nb has a gap in r²SCAN+rVV10 that is 0.21 eV wider than parallel spins'. The list leaves out further states, from +3.0 up.", "Parallel spins gain 96 meV per Nb on leaving the crystal's symmetry, under which the electrons share a degenerate level's orbitals equally. That comes from filling some of those orbitals rather than others, together with the distortion, and mostly from the filling if the atoms hardly move.", "A distortion to a lower symmetry strains the crystal by up to 0.6% and shifts atoms by up to 0.02 Å, which is averaged out in the structure that is given. Before that averaging, Nb has 6 Cl (2 at 2.41, 2 at 2.42 and 2 at 2.44 Å)."]}}